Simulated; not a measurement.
{"material": "amorphous SiO₂/largely crystalline HfO₂ with an oxide layer of 75% Pm and 25% Eu", "family": "dipole layers between amorphous silica and largely crystalline hafnia", "design": {"dopant": "Eu", "codopant": "Pm", "share": 75}, "added_cations_1e14_per_cm2": {"Eu": 1.81, "Pm": 5.44}, "method": "Learned potentials made this structure. NEP89 quenched the two films, and PET-MAD relaxed them, and then, with every mass set to 25 u, melted the middle of the stack at 5000 K, held it at 3200 K for 4.5 ps, cooled it to 1400 K in 9 ps and then to 100 K, and relaxed it. r²SCAN in VASP at 420 eV (PAW, Γ point, dipole correction) then relaxed it for up to 12 steps, towards 0.12 eV/Å. Atoms tagged 0 stayed where the potentials put them, and those tagged 2 moved as one body. A threshold shift is the vacuum step of a blank, which is the same stack with a layer of HfO₂, less this stack's. The learned potential is poor for open 4f shells, so it melted Y in place of Eu, and only the DFT relaxation tells the two apart. There Eu is trivalent, with its 4f electrons held in the core, so their levels are left out of the gap. The learned potential is poor for open 4f shells, so it melted La in place of Pm, and only the DFT relaxation tells the two apart. There Pm is trivalent, with its 4f electrons held in the core, so their levels are left out of the gap. Our DFT code has no PAW file of Eu, Gd or Yb with 4f in the core, so VASP calculated these cells. The undoped ones are our DFT code's.", "check_against_measurements": "This method missed its check: for six elements, differences between mean shifts were 0.32 V off, where 0.25 was allowed and predicting no change gives 0.44. That supports a large change's direction, and not its size. The other quantities are unchecked. No measured shift was compared for Eu. No measured shift was compared for Pm.", "limits": "There is no silicon channel, gate metal or fixed charge, and the layer was put at the interface by hand. The potentials have no explicit long-range electrostatics. PET-MAD's energies favour large dipoles more than r²SCAN's do, so it probably exaggerates differences between layers. The slab's free faces can set its gap. The melt's height is fixed by an assumed volume for each oxide, which the added thickness mostly repeats.", "note": "This is one small glass. Its step scatters from glass to glass by 0.6 to 1.2 V, depending on the layer, so only the mean of many is a prediction. A state's shares are of its weight inside VASP's PAW spheres, and another division would give other shares.", "caution": "Some of these results are doubtful; see the notes after them.", "zero_of_the_shifts": "The blank only adds HfO₂ to HfO₂, which should shift nothing, yet its vacuum step lies 0.26 ± 0.05 V from that of the stack with no layer, for an unknown cause. So the zero of these shifts is unsure by about that much, and those from the blank were mostly more negative than the measured ones.", "threshold_shift_of_all_cells_V": {"mean": -0.5, "standard_error": 0.063, "cells": 128, "mean_from_the_stack_with_no_layer": -0.236}, "r2SCAN": {"vacuum_step_hafnia_less_silica_eV": -0.812, "slab_gap_eV": 4.094, "highest_filled_state_shares": {"O": 0.93, "Si": 0.0, "Hf": 0.05, "Pm": 0.01, "Eu": 0.02}, "lowest_empty_state_shares": {"O": 0.13, "Si": 0.0, "Hf": 0.86, "Pm": 0.0, "Eu": 0.0}, "threshold_shift_V": -0.526, "largest_force_left_eV_per_angstrom": 0.417, "dopants": {"Eu": {"effective_coordination_number": 5.82, "oxygen_bond_angstrom": 2.335, "share_of_its_oxygens_on_Si": 0.15, "share_of_its_oxygens_on_Hf": 0.85}, "Pm": {"effective_coordination_number": 4.61, "oxygen_bond_angstrom": 2.318, "share_of_its_oxygens_on_Si": 0.58, "share_of_its_oxygens_on_Hf": 0.46}}, "Si_O_Si_bridges": 40, "oxygens_on_one_Si": 16, "O_O_bonds": 0}, "structure_from_the_learned_potentials": {"cell_angstrom": [10.5, 10.5, 30.0], "elements": "O Si O O O O Si O O O Si O O O Si O O Si O Si O Si O O O Si O Si Si O Si Si O O O O Si O O O O O Si O O O O O Si Si Si Si O O O O O O O O Si O O Si Si Si O O Si O Si O Hf O O O Hf Hf Hf O O O Hf Hf O O O Hf Hf O O Hf O O O O Hf O O Hf Hf Hf O O O O O O Hf O Hf O O O O O Hf O Hf Hf O Hf O Hf O O O O O O Hf O Hf O O O O O Hf Hf O O O O O Pm O O O O Eu Pm O O O Eu O O Pm O Pm Pm Pm O", "tags": "10101111011001011011101010001011110111000010000100101010010000010110110022222221112212211212111112211222112221112121212121212121221122121211121111111111111111111111", "positions_angstrom": [[4.525, 1.293, 14.662], [9.276, 6.598, 9.016], [1.925, 8.888, 11.164], [2.996, 5.014, 5.299], [8.78, 1.04, 11.068], [8.736, 8.438, 15.014], [9.821, 7.571, 14.236], [0.34, 0.142, 12.484], [1.563, 6.036, 7.03], [8.843, 6.195, 10.502], [10.061, 1.471, 11.93], [9.256, 2.443, 7.584], [2.486, 1.594, 9.024], [5.96, 9.459, 13.236], [8.118, 1.306, 7.473], [6.561, 10.11, 10.707], [9.992, 9.318, 21.093], [5.619, 5.34, 8.57], [4.506, 8.515, 11.21], [3.381, 9.686, 10.774], [7.812, 6.335, 16.765], [3.418, 9.474, 7.554], [4.108, 5.477, 12.411], [8.483, 7.932, 8.498], [3.514, 0.551, 11.564], [4.455, 5.193, 6.002], [5.246, 6.572, 5.64], [1.819, 4.564, 6.367], [6.042, 8.973, 11.739], [4.248, 5.209, 7.66], [4.468, 2.754, 15.428], [1.634, 2.759, 9.856], [0.094, 9.571, 16.794], [0.081, 6.74, 15.446], [0.328, 7.123, 8.963], [7.089, 7.732, 11.606], [0.535, 9.098, 12.046], [2.688, 3.779, 10.541], [0.644, 3.569, 8.871], [4.739, 2.2, 7.716], [10.146, 8.079, 6.589], [4.772, 8.794, 6.978], [8.632, 7.311, 11.658], [6.522, 4.073, 8.051], [7.016, 1.912, 6.439], [3.622, 9.763, 9.156], [6.17, 6.789, 8.098], [6.386, 2.21, 11.198], [5.922, 2.996, 6.96], [5.887, 7.631, 6.725], [7.249, 1.068, 10.491], [8.675, 8.676, 7.072], [9.67, 2.389, 13.194], [8.685, 10.321, 7.121], [0.688, 2.152, 11.005], [0.257, 4.085, 6.264], [2.465, 3.141, 6.888], [0.588, 8.328, 13.48], [2.119, 8.528, 7.407], [7.323, 1.287, 8.888], [10.026, 3.853, 7.717], [3.101, 0.407, 6.82], [5.366, 3.873, 5.7], [9.308, 2.413, 14.796], [0.922, 7.451, 7.469], [3.846, 5.427, 14.002], [8.713, 3.804, 15.336], [9.201, 5.213, 8.118], [1.757, 6.629, 15.573], [5.208, 5.321, 10.087], [3.167, 1.871, 7.568], [7.318, 8.254, 6.235], [9.726, 2.374, 23.171], [8.371, 9.378, 24.632], [3.12, 5.874, 24.641], [8.371, 5.873, 24.633], [9.739, 5.873, 23.164], [7.07, 4.121, 24.27], [9.739, 9.375, 23.162], [1.805, 6.438, 20.714], [5.784, 0.521, 19.32], [4.181, 9.348, 21.089], [1.824, 7.624, 24.271], [7.076, 7.624, 24.262], [8.735, 0.499, 19.362], [8.312, 0.638, 22.681], [5.921, 2.376, 24.699], [8.765, 4.07, 20.247], [7.409, 7.322, 20.757], [3.063, 4.116, 22.69], [0.194, 2.064, 15.657], [1.816, 0.626, 24.278], [2.857, 0.049, 17.314], [5.806, 4.672, 18.179], [3.216, 4.065, 19.195], [5.615, 7.534, 19.567], [1.791, 8.972, 17.808], [0.669, 2.374, 24.701], [5.592, 4.122, 22.886], [0.221, 0.759, 20.248], [0.211, 7.559, 20.32], [4.487, 5.874, 23.169], [0.343, 4.122, 22.888], [5.931, 5.879, 24.691], [3.105, 7.676, 18.644], [7.057, 5.343, 20.528], [3.075, 7.626, 22.687], [5.59, 0.628, 22.886], [4.474, 2.375, 23.178], [1.748, 2.056, 20.744], [7.387, 0.873, 20.71], [4.406, 5.698, 21.082], [5.932, 9.373, 24.692], [0.227, 7.502, 18.337], [5.602, 7.626, 22.875], [9.467, 2.277, 21.091], [7.069, 0.627, 24.27], [4.466, 2.532, 21.058], [4.486, 9.376, 23.17], [6.469, 9.244, 18.695], [3.112, 2.377, 24.659], [9.06, 7.902, 17.091], [8.313, 4.115, 22.682], [2.076, 4.101, 20.746], [0.679, 5.878, 24.695], [7.024, 9.349, 20.865], [3.12, 9.377, 24.643], [0.512, 1.489, 18.436], [0.343, 0.628, 22.887], [3.062, 0.638, 22.692], [3.653, 7.509, 20.517], [1.629, 9.713, 19.762], [1.818, 4.121, 24.277], [8.363, 2.376, 24.65], [0.354, 4.239, 19.761], [0.353, 7.625, 22.878], [5.903, 3.205, 15.964], [8.326, 7.626, 22.677], [5.404, 4.139, 20.063], [7.41, 4.4, 16.816], [7.015, 2.844, 20.338], [0.679, 9.371, 24.694], [2.304, 6.01, 14.15], [8.621, 3.75, 18.25], [5.405, 8.845, 17.044], [6.438, 10.13, 15.266], [9.102, 6.684, 13.074], [2.19, 5.588, 16.707], [4.833, 6.149, 14.998], [9.42, 6.143, 20.978], [9.352, 0.79, 17.226], [2.236, 0.61, 15.362], [7.872, 9.595, 17.206], [8.292, 1.205, 15.235], [9.696, 8.53, 11.315], [3.569, 0.73, 20.182], [8.243, 7.869, 19.059], [2.363, 8.081, 15.956], [1.287, 3.622, 17.569], [3.975, 3.769, 14.176], [4.4, 2.676, 11.933], [3.222, 6.135, 10.595], [4.64, 6.611, 17.221], [3.113, 2.642, 16.326]]}, "structure_after_r2SCAN": {"cell_angstrom": [10.5, 10.5, 30.0], "elements": "O Si O O O O Si O O O Si O O O Si O O Si O Si O Si O O O Si O Si Si O Si Si O O O O Si O O O O O Si O O O O O Si Si Si Si O O O O O O O O Si O O Si Si Si O O Si O Si O Hf O O O Hf Hf Hf O O O Hf Hf O O O Hf Hf O O Hf O O O O Hf O O Hf Hf Hf O O O O O O Hf O Hf O O O O O Hf O Hf Hf O Hf O Hf O O O O O O Hf O Hf O O O O O Hf Hf O O O O O Pm O O O O Eu Pm O O O Eu O O Pm O Pm Pm Pm O", "tags": "10101111011001011011101010001011110111000010000100101010010000010110110022222221112212211212111112211222112221112121212121212121221122121211121111111111111111111111", "positions_angstrom": [[4.36, 0.662, 15.077], [9.276, 6.598, 9.016], [2.03, 8.743, 11.172], [2.996, 5.014, 5.299], [8.848, 0.996, 11.021], [9.071, 7.973, 15.132], [10.112, 7.218, 14.196], [0.416, 0.017, 12.4], [1.563, 6.036, 7.03], [8.822, 6.142, 10.474], [10.131, 1.37, 11.915], [9.256, 2.443, 7.584], [2.486, 1.594, 9.024], [6.063, 9.431, 13.286], [8.118, 1.306, 7.473], [6.686, 9.99, 10.7], [9.907, 9.011, 21.111], [5.619, 5.34, 8.57], [4.614, 8.42, 11.242], [3.454, 9.565, 10.768], [7.854, 5.979, 16.868], [3.418, 9.474, 7.554], [4.748, 4.806, 12.625], [8.483, 7.932, 8.498], [3.595, 0.424, 11.565], [4.455, 5.193, 6.002], [5.246, 6.572, 5.64], [1.819, 4.564, 6.367], [6.152, 8.918, 11.793], [4.248, 5.209, 7.66], [4.461, 2.185, 15.682], [1.657, 2.784, 9.875], [0.374, 9.394, 16.758], [0.498, 6.202, 15.11], [0.328, 7.123, 8.963], [7.17, 7.644, 11.756], [0.632, 8.966, 12.035], [2.746, 3.759, 10.621], [0.644, 3.569, 8.871], [4.739, 2.2, 7.716], [10.146, 8.079, 6.589], [4.772, 8.794, 6.978], [8.707, 7.19, 11.697], [6.522, 4.073, 8.051], [7.016, 1.912, 6.439], [3.622, 9.763, 9.156], [6.17, 6.789, 8.098], [6.376, 2.053, 11.232], [5.922, 2.996, 6.96], [5.887, 7.631, 6.725], [7.302, 0.99, 10.487], [8.675, 8.676, 7.072], [9.727, 2.205, 13.233], [8.685, 10.321, 7.121], [0.734, 2.143, 11.03], [0.257, 4.085, 6.264], [2.465, 3.141, 6.888], [0.762, 8.151, 13.442], [2.119, 8.528, 7.407], [7.323, 1.287, 8.888], [10.026, 3.853, 7.717], [3.101, 0.407, 6.82], [5.366, 3.873, 5.7], [9.302, 2.155, 14.813], [0.922, 7.451, 7.469], [4.367, 4.794, 14.2], [8.576, 3.484, 15.348], [9.201, 5.213, 8.118], [2.109, 6.207, 15.47], [5.228, 5.371, 10.097], [3.167, 1.871, 7.568], [7.318, 8.254, 6.235], [9.714, 2.052, 23.144], [8.359, 9.056, 24.605], [3.108, 5.552, 24.615], [8.359, 5.552, 24.606], [9.727, 5.551, 23.138], [7.058, 3.799, 24.244], [9.727, 9.053, 23.136], [1.762, 6.096, 20.736], [5.863, 0.215, 19.261], [4.163, 9.017, 21.052], [1.812, 7.302, 24.245], [7.064, 7.302, 24.236], [8.775, 0.182, 19.384], [8.3, 0.316, 22.655], [5.909, 2.054, 24.673], [8.737, 3.754, 20.224], [7.399, 7.0, 20.76], [3.051, 3.794, 22.664], [0.19, 1.894, 15.729], [1.804, 0.304, 24.252], [2.976, -0.401, 17.745], [5.711, 4.375, 18.186], [3.093, 3.684, 19.219], [5.614, 7.223, 19.521], [1.85, 8.486, 17.853], [0.657, 2.052, 24.674], [5.58, 3.8, 22.86], [0.215, 0.424, 20.273], [0.229, 7.296, 20.326], [4.475, 5.552, 23.142], [0.331, 3.8, 22.862], [5.919, 5.557, 24.664], [3.106, 7.124, 18.644], [7.04, 5.029, 20.498], [3.063, 7.304, 22.66], [5.578, 0.306, 22.86], [4.462, 2.054, 23.151], [1.693, 1.716, 20.811], [7.395, 0.558, 20.706], [4.411, 5.384, 21.064], [5.92, 9.051, 24.666], [0.197, 7.145, 18.3], [5.59, 7.304, 22.848], [9.455, 1.947, 21.07], [7.057, 0.305, 24.243], [4.466, 2.204, 21.034], [4.474, 9.054, 23.144], [6.513, 8.923, 18.684], [3.1, 2.055, 24.633], [9.018, 7.524, 17.136], [8.301, 3.793, 22.656], [1.987, 3.744, 20.778], [0.667, 5.556, 24.669], [6.999, 9.038, 20.837], [3.108, 9.055, 24.616], [0.658, 1.14, 18.46], [0.331, 0.306, 22.861], [3.05, 0.316, 22.665], [3.628, 7.168, 20.521], [1.507, 9.083, 19.828], [1.806, 3.799, 24.251], [8.351, 2.054, 24.624], [0.308, 3.896, 19.721], [0.341, 7.303, 22.852], [5.951, 2.459, 16.204], [8.314, 7.304, 22.651], [5.399, 3.81, 20.081], [7.279, 4.044, 16.806], [7.0, 2.522, 20.351], [0.667, 9.05, 24.667], [2.974, 5.75, 14.101], [8.497, 3.421, 18.246], [5.502, 8.502, 17.003], [6.393, 10.017, 15.355], [9.283, 6.462, 13.017], [2.462, 5.109, 16.575], [5.378, 5.243, 15.343], [9.404, 5.837, 20.96], [9.381, 0.522, 17.244], [2.108, 0.342, 15.861], [7.926, 9.259, 17.172], [8.358, 0.857, 15.17], [9.766, 8.408, 11.347], [3.561, 0.395, 20.01], [8.234, 7.582, 19.086], [2.59, 7.659, 16.017], [1.36, 3.387, 17.649], [4.095, 3.143, 14.331], [4.411, 2.472, 11.915], [3.566, 5.953, 11.243], [4.758, 6.352, 17.304], [3.113, 2.276, 16.596]]}, "notes_on_the_results": {"known_limit": "Where our DFT code holds a lanthanide's 4f shell in the core, it uses pslibrary's PAW files with an added f projector. That projector was set by agreement with VASP, so a repeat in VASP isn't wholly independent. "}, "run_times": ["melt and quench of 2 cells with the learned potential PET-MAD, 64 runs (164 atoms): 1,916 to 7,999 s each on 4 vCPUs (AMD EPYC, Intel Xeon).", "r²SCAN relaxation in VASP, 128 runs (164 atoms): 861 to 7,116 s each on 16 vCPUs (AMD EPYC, Intel Xeon).", "HSE06 single point in VASP, 4 runs (164 atoms): 1,146 to 2,007 s each on 16 vCPUs (AMD EPYC)."]}